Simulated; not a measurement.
{"formula": "ZrCu2Zn", "space_group": "P6_3/mmc", "property": "orbital make-up of the electronic states", "method": {"name": "r²SCAN, with Löwdin's projections of the states", "program": "our DFT code", "known_error": "In our tests on 61 crystals, our DFT code and VASP agreed within 0.05 eV on a centre and 1 point on a share nine times in ten, but another choice of orbitals often changes a share by 10 to 60% of itself, and typically moves a centre by 0.1 eV, or by 0.3 for an early metal's d and 0.7 for a metal's p."}, "notes": ["Our DFT code projects the states on free atoms' orbitals, made orthogonal by Löwdin's method, and our own script averages over energy, so counts and shares are approximate.", "A shell's centre is the mean energy of the middle 80% of its filled states, over all its element's atoms, and its marks are the means around their 10% and 90% points. Its count includes its share of the bonds, so a formally empty shell has one too.", "In our tests against measurement (in arXiv:1505.05245 and arXiv:2007.11150), r²SCAN put the d states of Zn and Cd 1.6 to 3.2 eV too high.", "Energies are from the Fermi level, and states are counted down to −12 eV, or −17 for Zr 4d and Zn 3d. A shell may have gaps between its marks, so its centre is a mean and needn't be a level. Weight in a distant band can pull a mark far out, and the centre too.", "Densities of states are of both spins, and are converged to about 5%, except beside narrow peaks and in dips. Those at the Fermi level are averaged over about 0.1 eV, so beside a steep edge they take in its tail.", "The rest of the states lies in shells that aren't named, such as most elements' outer s, or in no orbital, as between the atoms. Most metals' empty p shells aren't projected on, so their neighbours' counts and shares take in part of that weight."], "structure": {"cell": {"a": 4.194, "c": 7.903}, "sites": [["Zr", "2c", "1/3", "2/3", 0.25], ["Cu", "4f", "1/3", "2/3", 0.5868], ["Zn", "2a", 0, 0, 0]], "relaxed_in": "r²SCAN", "starting_structure": "a calculated one from the Open Quantum Materials Database"}, "values": {"filled_shells": {"Zr 4d": {"electrons_per_atom": 3.5, "centre_eV": -2.18, "lower_mark_eV": -5.3, "upper_mark_eV": -0.3}, "Cu 3d": {"electrons_per_atom": 9.7, "centre_eV": -3.46, "lower_mark_eV": -4.4, "upper_mark_eV": -2.6}, "Zn 3d": {"electrons_per_atom": 10.0, "centre_eV": -7.26, "lower_mark_eV": -7.4, "upper_mark_eV": -6.8}}, "states_at_the_fermi_level_per_eV_per_atom": 0.52, "mean_states_per_eV_per_atom_in_ranges_from_the_fermi_level": {"−1.5 to 0 eV": 0.54, "−0.3 to 0 eV": 0.62, "0 to 0.3 eV": 0.44, "0 to 1.5 eV": 0.34}, "shares_at_the_fermi_level_percent": {"Zr 4d": 58, "Cu 3d": 12, "Zn 3d": 1, "the rest": 29}, "states_at_the_fermi_level_per_eV_per_atom_of_its_element": {"Zr 4d": 1.19, "Cu 3d": 0.13, "Zn 3d": 0.011}}, "ground_state": {"method": "r²SCAN", "program": "our DFT code", "energy_above_hull_meV_per_atom": 12, "magnetic_order": "none"}, "notes_on_the_results": {"notes": ["Within 1.5 eV of the Fermi level the density of states, per eV and atom and averaged over about 0.1 eV, is highest (0.73) at −0.45 eV. Within 1.5 eV of the Fermi level it is lowest (0.23) at +1.40 eV.", "The remaining notes are on the crystal's structure and ground state.", "The crystal lies 12 meV per atom above another structure of this formula, a measured one (COD 1524552) in space group Fm-3m."]}, "run_times": {"this_property": ["Our DFT code, r²SCAN single point with density of states (8 atoms, 500 k-points, 2,916-point k-mesh for the density of states): 73 s on 4 vCPUs (Intel Xeon)."]}}